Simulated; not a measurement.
{"formula": "MnP2S6", "space_group": "R3", "property": "electric field gradients and quadrupole couplings", "method": {"name": "r²SCAN+rVV10", "program": "dft", "known_error": "In our tests on 74 crystals, none a known magnet or with a U, 83 quadrupole couplings lay typically 10% from the measured ones, but small ones can be far off, and in four salts with nearly degenerate d orbitals Fe's Mössbauer splittings were mostly 1.6 to 3 times too large."}, "notes": ["The gradients are for atoms at rest. Vzz is the tensor's principal value of largest size. A coupling is the size of eQVzz/h, for the isotope's tabulated quadrupole moment Q (Stone, IAEA, INDC(NDS)-0833, 2021). A site's number counts its element's sites in the structure's order.", "The gradients are those of the magnetic state, whose order, uneven filling of the orbitals or slight distortion can give a site a gradient or an asymmetry that the structure's symmetry forbids. Where it makes a site's atoms differ, the largest is given. An NQR line leaves out the hyperfine field of that order, which would split it.", "The remaining notes are on the crystal's structure and ground state.", "Without a U, the gap in r²SCAN+rVV10 of a compound with moments on an open d shell can be several times too narrow.", "r²SCAN+rVV10 can choose the wrong magnetic order, or give one to a crystal that really has none."], "caution": "Some of these results are doubtful; see the notes after them.", "structure": {"cell": {"a": 5.838, "c": 19.086}, "sites": [["Mn", "3a", 0, 0, 0], ["P", "3a", 0, 0, 0.2766], ["P", "3a", 0, 0, 0.3893], ["S", "9b", 0.0111, 0.3157, 0.0817], ["S", "9b", 0.0101, 0.6953, 0.9182]], "relaxed_in": "r²SCAN+rVV10", "starting_structure": "a calculated one from the Alexandria database"}, "values": {"sites": {"Mn": {"Vzz_1e21_V_per_m2": -0.66, "asymmetry": 0.0, "Vzz_axis": "along c", "isotope": "55Mn", "quadrupole_coupling_size_MHz": 5.26, "highest_NQR_line_MHz": 1.58}, "P1": {"Vzz_1e21_V_per_m2": -0.95, "asymmetry": 0.0}, "P2": {"Vzz_1e21_V_per_m2": -0.91, "asymmetry": 0.0}, "S1": {"Vzz_1e21_V_per_m2": 16.4, "asymmetry": 0.85, "isotope": "33S", "quadrupole_coupling_size_MHz": 27.5, "highest_NQR_line_MHz": 15.3}, "S2": {"Vzz_1e21_V_per_m2": 16.6, "asymmetry": 0.85, "isotope": "33S", "quadrupole_coupling_size_MHz": 27.9, "highest_NQR_line_MHz": 15.6}}}, "ground_state": {"method": "r²SCAN+rVV10", "program": "dft", "energy_above_hull_meV_per_atom": 41, "magnetic_order": "ferromagnetic"}, "notes_on_the_results": {"notes": ["By Löwdin's projections, Mn's d orbitals hold 5.39 electrons, and dxy + dx²−y² − (dxz + dyz)/2 − dz² is 0.00, with z along the axis of Vzz. These counts move charge from anions to cations, so they compare only between sites with like neighbours, and to about 0.03 electron. A positive imbalance makes Vzz more positive, but uneven p orbitals, which aren't counted, often outweigh it.", "Where the asymmetry is near 1, Vzz's sign and axis say little."]}, "run_times": {"this_property": ["r²SCAN+rVV10 single point with electric field gradients (9 atoms, 200 k-points, spin-polarised): 24 s on 16 vCPUs (AMD EPYC).", "r²SCAN+rVV10 single point (9 atoms, 200 k-points, spin-polarised): 22 s on 16 vCPUs (AMD EPYC).", "Together these used 12 vCPU-minutes."]}}